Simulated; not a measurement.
{"formula": "ZnBeTe2", "space_group": "Pmn2_1", "property": "point defect", "of": {"defect": "Mn on Zn's site"}, "method": {"name": "r²SCAN+rVV10 supercell at one k-point, searched from several starting structures in PBEsol, corrected for its size, and set against HSE06's band edges", "program": "VASP 6.6.1, with our DFT code for the band edges and the permittivity, and pydefect 0.10.1 for the correction", "known_error": "Twenty-nine levels of Ti to Cu, nearly all in tetrahedral semiconductors, were 0.2 eV from measured ones on average, but both in gaps of over 3.5 eV were 0.8 too high; formation energies were 0.5 eV off for Schottky and Frenkel pairs, nearly all in halides, and a like calculation of neutral oxygen vacancies was 0.8 eV off."}, "notes": ["Charges from +3 to −3 were calculated, in a supercell of 48 atoms whose images lie 9.9 Å apart. There, at one mean-value k-point, away from Γ, VASP relaxed 39 defect structures with PBEsol, and then, with r²SCAN+rVV10, the best at each charge that the defect held. A relaxation stops, often at its first step in the second functional, once it is predicted to gain under 4 meV more in the first or 8 meV in the second, and that gain is counted. One that runs out of steps may have up to 50 meV left. The size correction (after Kumagai and Oba) uses a static permittivity of 9.0 to 9.3 by axis.", "Where Mn has a partly filled d or f shell, its levels are less sure, since r²SCAN misplaces such a shell.", "The remaining notes are on the crystal's structure and ground state.", "The gap in r²SCAN+rVV10 is typically 20 to 30% too narrow, by our tests.", "With spin–orbit coupling a gap in r²SCAN+rVV10 is usually too narrow, so it needn't be nearer the real one than the gap without."], "caution": "Some of these results are doubtful; see the notes after them.", "values": {"host_band_gap_eV": 2.57, "stable_charges": [0, -1], "transition_levels": [{"charges": "0/-1", "above_valence_band_eV": 2.38, "below_conduction_band_eV": 0.19}], "formation_energy_with_fermi_level_at_valence_band_top_eV": {"0": 0.22, "-1": 2.6, "-2": 5.83}, "formation_energy_with_fermi_level_in_mid_gap_eV": 0.22, "growth_for_these_energies": {"favours_the_defect": "most", "chemical_potentials_from_elements_at_0_K_eV": {"Mn": -1.06, "Zn": -0.99}, "in_equilibrium_with": ["the phases into which the crystal would decompose, in its place", "solid ZnTe from the Materials Project", "solid MnTe from our own calculations"]}, "unpaired_electrons": {"0": 5, "-1": 4}, "capture_of_a_carrier": {"charge_before": -1, "captures": "hole", "zero_phonon_line_eV": 2.38, "relaxation_energy_eV": 0.06, "mean_phonon_energy_meV": null, "huang_rhys_factor": null, "classical_barrier_to_nonradiative_capture_eV": null, "emission_peak_if_radiative_eV": 2.32, "emission_width_at_300_K_eV": 0.13}}, "structure": {"cell": {"a": 4.121, "b": 7.19, "c": 6.796}, "sites": [["Zn", "2a", 0, 0.0901, 0], ["Be", "2a", 0, 0.4222, 0.4972], ["Te", "2a", 0, 0.1013, 0.3837], ["Te", "2a", 0, 0.4316, 0.8623]], "relaxed_in": "r²SCAN+rVV10", "starting_structure": "a calculated one from the Alexandria database"}, "ground_state": {"method": "r²SCAN+rVV10", "program": "our DFT code", "energy_above_hull_meV_per_atom": 24, "magnetic_order": "none"}, "notes_on_the_results": {"notes": ["Aligned by the mean electrostatic potential, HSE06's valence-band top lies 0.27 eV below r²SCAN+rVV10's, and its conduction-band bottom 0.21 eV above r²SCAN+rVV10's, whose gap is 2.10 eV with the supercell's settings. These values leave out spin–orbit coupling, which narrows the ground state's gap by 0.25 eV. Unless it is said below, a deep level stays put while those edges move, so its depth changes by that edge's shift.", "At a charge of 0, with five unpaired electrons and 97% of the atoms' spin on one Mn, it has 4 Te at 2.69 Å, where Zn had 4 Te at 2.60 to 2.63 Å. At a charge of −1, with four unpaired electrons and 96% of the atoms' spin on one Mn, it has 4 Te at 2.68 Å, where Zn had 4 Te at 2.60 to 2.63 Å.", "These energies put the crystal 24 meV per atom above its competing phases of other formulas, which is within the functional's error, so it is taken as level with them, which narrows the chemical potentials' range or fixes them.", "At a charge of −1 the defect can capture a hole from the valence-band top, which frees 2.38 eV. The atoms then move, by 1.1 amu^½ Å in mass-weighted distance, and give 0.06 eV to phonons, so the emission peaks at 2.32 eV. Of that relaxation, 0.04 eV is the correction for the cell's size, mostly for the ions' polarisation beyond it. The motion and its forces are only those within the cell. They relax too little within the cell for the phonons' energy to be told from noise, but by a classical estimate the band is 0.13 eV wide at half its height at 300 K. As it came, that energy is 31 meV, for a Huang–Rhys factor of 2.0, which is only for information. The two states' parabolas cross 22.1 eV up, which is the classical barrier to capture without light. Any error in HSE06's gap passes into these energies. This isn't the light of a transition within Mn's own d or f shells, which wasn't calculated. With so little relaxation the barrier can't be told from noise either. In our tests in GaN, this method's emission peaks were 0.15 to 0.9 eV too low.", "With the Fermi level at the valence-band top, the formation energy is 4.47 eV at a charge of +3 and 2.70 eV at +2. By these runs those charges are never stable, and in a larger cell the defect may not keep them.", "Elemental Mn is taken as antiferromagnetic, body-centred cubic δ-Mn. That came out below α-Mn, the real form at room temperature, in the collinear magnetic orders that we calculated.", "At a charge of −2, where it isn't stable, the last carriers may be the band's own, which only so small a cell holds near the defect. The level (0/−1) lies inside r²SCAN's own conduction band, and would leave the gap if it moved with that edge to HSE06's. Only the nearest neighbours are listed, so longer bonds may be left out. HSE06 often makes so wide a gap too narrow, by a few tenths of an eV or, in the widest, by over 2 eV, so levels may lie further from one edge or both than is given, and one just inside the true gap may be missed. The edges' error also passes into the formation energies of charged states, and of those with a shallow or localised carrier."]}, "run_times": {"this_property": ["Our DFT code, r²SCAN single point, 2 runs (8 atoms): 4 s (54 k-points) and 10 s (180 k-points) on 4 vCPUs (AMD EPYC).", "Our DFT code, r²SCAN single point with band energies, 4 runs (8 atoms, 54 k-points): from 6 s (bands at 7 k-points) to 14 s (bands at 78 k-points) on 4 vCPUs (AMD EPYC), summing to 34 s.", "Our DFT code, HSE06 single point with band energies (8 atoms, 54 k-points, bands at 3 k-points): 48 s on 16 vCPUs (AMD EPYC).", "Our DFT code, r²SCAN single point with band energies (8 atoms, 108 k-points, bands at 4 k-points): 16 s on 4 vCPUs (AMD EPYC).", "Our DFT code, r²SCAN DFPT Γ-point phonons, permittivity and Born charges with their ground state (8 atoms, 72 k-points, further k-points of its own for the field's response): 38 s on 16 vCPUs (AMD EPYC).", "pydefect, finite-size charge corrections, 45 runs: 2 to 4 s each on 4 vCPUs, summing to 1.7 min.", "Its runs, timed or not, include those on the perfect crystal, and any on an element, but not those behind its hull of competing phases."]}}